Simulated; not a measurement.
{"formula": "WSe2", "space_group": "P-6m2", "property": "Seebeck coefficient against doping and temperature", "of": {"carriers": "electrons"}, "method": {"name": "Boltzmann equation at a constant relaxation time, on HSE06's bands with spin–orbit coupling, as our own script fitted them to its levels and r²SCAN's", "program": "The DFT code and BoltzTraP2 26.3.1", "known_error": "In our only tests with gaps over 1 eV in r²SCAN, on three oxides and TiCoSb, whose gaps reach 2.2 eV, it fell short of all 14 measured coefficients, typically by a third. Our checks add no k-points between the lines that a note describes, so a value can occasionally be off by several times what they show, above all where many bands cross near an edge, as in a supercell."}, "notes": ["Each mass is that of one parabolic band with as many electrons and the same conductivity or Seebeck coefficient.", "The values without an axis are for grains of all orientations side by side.", "While one sign of carrier conducts, the coefficient depends on how the relaxation time changes with energy, and not on its length. The second set of values has scattering in proportion to the density of states, which in doped crystals missed measurements by more, nearly always falling short, and sometimes had the wrong sign.", "Doping only moves the Fermi level in the static crystal's bands, which is crude at 10²¹ per cm³. Phonon drag and polarons are left out, and whether the crystal can be so doped or so heated isn't calculated.", "The remaining notes are on the crystal's structure and ground state.", "The gap in r²SCAN+rVV10 is typically 20 to 30% too narrow, by our tests."], "structure": {"cell": {"a": 3.299, "c": 20.329}, "sites": [["W", "1a", 0, 0, 0], ["W", "2h", "1/3", "2/3", 0.3234], ["Se", "2g", 0, 0, 0.2415], ["Se", "2g", 0, 0, 0.4053], ["Se", "2h", "1/3", "2/3", 0.0819]], "relaxed_in": "r²SCAN+rVV10", "starting_structure": "a calculated one from the Alexandria database"}, "values": {"net_doping_per_cm3": [1e+18, 1e+19, 1e+20, 1e+21], "seebeck_coefficient_microvolt_per_K": {"300 K": [-537, -342, -168, -63], "600 K": [-652, -454, -264, -115], "900 K": [-717, -520, -325, -152]}, "seebeck_coefficient_with_scattering_by_density_of_states_microvolt_per_K": {"300 K": [-455, -260, -101, -19], "600 K": [-568, -371, -187, -56], "900 K": [-634, -437, -245, -88]}, "seebeck_coefficient_by_axis_microvolt_per_K": {"a": {"300 K": [-543, -348, -176, -66], "600 K": [-661, -464, -273, -119], "900 K": [-724, -527, -332, -156]}, "c": {"300 K": [-521, -326, -148, -50], "600 K": [-621, -424, -233, -96], "900 K": [-689, -491, -297, -138]}}, "conductivity_over_relaxation_time_1e18_per_ohm_m_s": {"300 K": [0.053, 0.53, 5.0, 41], "600 K": [0.047, 0.46, 4.5, 40], "900 K": [0.042, 0.42, 4.2, 38]}, "conductivity_over_relaxation_time_by_axis_1e18_per_ohm_m_s": {"a": {"300 K": [0.056, 0.56, 5.4, 50], "600 K": [0.053, 0.53, 5.2, 49], "900 K": [0.05, 0.5, 4.9, 47]}, "c": {"300 K": [0.047, 0.46, 4.2, 22], "600 K": [0.034, 0.34, 3.2, 21], "900 K": [0.027, 0.27, 2.6, 20]}}, "undoped_seebeck_coefficient_microvolt_per_K": {"900 K": -78}, "undoped_seebeck_coefficient_with_scattering_by_density_of_states_microvolt_per_K": {"900 K": 173}, "undoped_seebeck_coefficient_by_axis_microvolt_per_K": {"a": {"900 K": 18}, "c": {"900 K": -718}}, "undoped_conductivity_over_relaxation_time_1e18_per_ohm_m_s": {"900 K": 0.0015}, "undoped_conductivity_over_relaxation_time_by_axis_1e18_per_ohm_m_s": {"a": {"900 K": 0.002}, "c": {"900 K": 0.0006}}, "undoped_carriers_of_each_sign_per_cm3": {"900 K": 1.9e+16}, "fermi_level_above_the_conduction_band_bottom_eV": {"300 K": [-0.09, -0.03, 0.05, 0.21], "600 K": [-0.25, -0.13, 0.0, 0.19], "900 K": [-0.44, -0.26, -0.07, 0.16]}, "conductivity_mass_in_electron_masses": {"300 K": [0.53, 0.54, 0.56, 0.69], "600 K": [0.61, 0.61, 0.62, 0.7], "900 K": [0.67, 0.67, 0.68, 0.74]}, "seebeck_mass_in_electron_masses": {"300 K": [1.4, 1.4, 1.6, 2.1], "600 K": [1.7, 1.7, 1.8, 2.1], "900 K": [1.9, 1.9, 1.9, 2.1]}, "highest_power_factor_over_relaxation_time_1e10_W_per_m_K2_s": {"300 K": 16, "600 K": 53, "900 K": 88}, "doping_at_that_power_factor_per_cm3": {"300 K": 1e+21, "600 K": 1e+21, "900 K": 1e+21}, "seebeck_coefficient_at_that_power_factor_microvolt_per_K": {"300 K": -63, "600 K": -115, "900 K": -152}, "with_a_coefficient_of_at_least_100_microvolt_per_K": {"highest_power_factor_over_relaxation_time_1e10_W_per_m_K2_s": {"300 K": 15}, "doping_at_that_power_factor_per_cm3": {"300 K": 2e+20}, "seebeck_coefficient_at_that_power_factor_microvolt_per_K": {"300 K": -128}}, "gap_of_these_bands_eV": 1.46}, "ground_state": {"method": "r²SCAN+rVV10", "program": "dft", "energy_above_hull_meV_per_atom": 9, "magnetic_order": "none"}, "notes_on_the_results": {"notes": ["The bands are r²SCAN's, corrected by a fit to HSE06's own levels at 35 k-points. Near the edges the fit misses a point that is left out of it by about 7 meV, on average.", "The bands have a gap of 1.46 eV, against a gap of 1.13 eV in r²SCAN with spin–orbit coupling.", "The sums count the calculated bands' states within 1.2 eV of the band edges, with BoltzTraP2's limit on the Fermi function's argument (fd._FD_XMAX) set to 60. For the second set, our script finds the mean squared velocity at each energy in bins of 0.005 meV, on up to eight randomly shifted k-meshes.", "BoltzTraP2 interpolated the bands from 479 k-points that symmetry leaves distinct, and misses further points near the edges by about 1 meV. The crystal's lattice planes lie up to 20.3 Å apart, so each k-point near a band edge was put on a line of 16 across the zone, at right angles to those planes. As a check, the sums were repeated with lines of half as many, and with a Fourier series that is smoother from one line to the next, each time with other random shifts. That changes the given tables of Seebeck coefficients and conductivities by 4% or less, with a coefficient's size taken as at least 86 μV/K and at most 500.", "The undoped values hang on the gap, and the coefficient above all on the assumption that electrons and holes have the same relaxation time. At 900 K the two sets disagree even in its sign, so the bands alone don't settle it. At 900 K they hold only for a perfect crystal, since a real one's defects can outnumber so few carriers. At 300 and 600 K so few carriers cross the gap that they aren't given.", "The highest power factor is sought among the dopings of 10¹⁷ to 10²¹ per cm³ that give the coefficient the carriers' own sign, and leave the Fermi level within 0.5 eV of the gap. At 300, 600 and 900 K it is still rising at one of those limits. At 300 K its coefficient is under 100 μV/K in size, so the carriers' own conduction of heat would leave a poor thermoelectric.", "The remaining notes are on the crystal's structure and ground state.", "The crystal lies 9 meV per atom above another structure of this formula, a measured one (COD 9012193) in space group P6_3/mmc."]}, "run_times": {"this_property": ["r²SCAN single point, 2 runs (9 atoms): 9 s (98 k-points) and 14 s (242 k-points) on 4 vCPUs (AMD EPYC).", "r²SCAN single point with band energies, 3 runs (9 atoms, 98 k-points): from 12 s (bands at 14 k-points) to 22 s (bands at 53 k-points) on 4 vCPUs (AMD EPYC), summing to 50 s.", "r²SCAN+SOC single point with band energies, 4 runs (9 atoms, 98 k-points): from 17 s (bands at 32 k-points) to 39 s (bands at 94 k-points) on 16 vCPUs (AMD EPYC), summing to 92 s.", "r²SCAN+SOC single point with band energies (9 atoms, 98 k-points, bands at 5 k-points): 30 s on 4 vCPUs (AMD EPYC).", "Gaussian-process model of a hybrid's correction to the bands, 3 runs: 1 to 2 s each on 4 vCPUs (AMD EPYC), summing to 4 s.", "HSE06+SOC single point with band energies, 2 runs (9 atoms, 25 k-points, light settings): 4.1 min (bands at 12 k-points) and 5.2 min (bands at 18 k-points) on 16 vCPUs (AMD EPYC).", "r²SCAN+SOC single point with band energies, 4 runs (9 atoms, 98 k-points): from 78 s (bands at 87 k-points) to 84 s (bands at 86 k-points) on 16 vCPUs (Intel Xeon), summing to 5.3 min.", "BoltzTraP2, band interpolation and Boltzmann transport, 3 runs (9 atoms, 16 bands): from 22 s (267 irreducible k-points) to 54 s (479 irreducible k-points) on 4 vCPUs (AMD EPYC), summing to 1.9 min.", "Together these used 4.5 vCPU-hours."]}}